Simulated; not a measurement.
{"material": "TaPd₃ on CdZnTe₂(110)", "family": "metallic compounds on III–V and II–VI semiconductors", "design": {"semiconductor": "CdZnTe2", "face": "(110)", "contact": "TaPd3"}, "name": "TaPd₃ on CdZnTe₂(110)", "semiconductor": "CdZnTe2", "semiconductor_face": "(110)", "contact": "TaPd3", "contact_structure": "relaxed from COD 1523443", "contact_space_group": "I4/mmm", "spin": "none, so any magnetic order is left out", "terminating_element": null, "segregated_element": null, "method": "Periodic cells of alternating semiconductor and contact, each with two interfaces and its own orientation of the contact, which takes the strain. The learned potential PET-MAD chose each cell's endings and arrangement. Our DFT code then relaxed all but the semiconductor's middle in r²SCAN (PAW, 480 eV). A barrier joins r²SCAN's Fermi level to the bulk's HSE06 band edges through the electrostatic potential in that middle, with spin–orbit coupling in the valence edge. It and the interface energy are means of the cell's two interfaces. The interface energy is against the bulk semiconductor and the strained contact, whose strain energy is the learned potential's, at the chemical potentials given, which are in the middle of any range that is left free, and against the pure element for any added atoms. That with no reservoir has each cell at the potentials that favour it least, of those that the two crystals allow with the difference between the two mixed elements held as given. A relaxation has settled once its forces are under 0.12 eV/Å and the next step promises under 0.03 eV, or once they are under 0.35 eV/Å and two steps have gained under 0.03 eV.", "check_against_measurements": {"summary": "This method failed its comparison with measurements on such contacts. Against 47 published barriers of cleanly laid contacts on III–V crystals, nearly all pure metals and two on an antimony-covered face, it was 0.30 eV off (root mean square), and 0.19 eV too low on average. The difference between two contacts on one crystal was 0.22 eV off, which is worse than the 0.17 eV of predicting none, though the difference between two semiconductors under one metal did beat that. These compounds, the ordered alloys and interface energies are unchecked. So these values are this method's, and aren't known to be a real contact's.", "properties": {}}, "notes": ["every interface is clean and at 0 K; the search lets the outer 3 to 4 Å of each crystal mix, which for a reactive metal can take up most or all of the contact, as that may be only 11 Å thick", "the search is short and can miss the lowest arrangement, and the barriers have no image lowering or band bending", "the k-mesh is shifted to leave out the zone's centre, so states at a band's very edge aren't sampled; a negative barrier means that the Fermi level lies in the band, and its size is rough", "VASP supplied the band edges' small steps from the k-mesh to the true extrema, and the spin–orbit shift", "the two mixed elements' chemical potentials differ as the energies of formation of CdTe and ZnTe do, or as nearly as the contact allows", "CdZnTe₂ is an ordered crystal, which stands for the alloy with equal parts", "a parent compound's calculated gap is 0.2 to 0.4 eV too narrow, so this crystal's is probably narrower than the real alloy's", "the comparison with measurements above has no II–VI crystal; in a separate one, electron barriers on ZnS, ZnTe and CdTe were nearly 0.4 eV too low"], "caution": "Some of these results are doubtful; see the notes after them.", "electron_barrier_eV": 0.71, "hole_barrier_eV": 0.77, "hse06_band_gap_eV": 1.48, "interface_energy_J_per_m2": 0.65, "interface_energy_with_no_reservoir_J_per_m2": 1.08, "values_are": "means over the cells", "cells_without_a_result": 0, "barrier_standard_error_eV": 0.29, "barrier_standard_error_is": "from the difference between a cell's two interfaces", "chemical_potentials_against_the_elements_eV": {"Cd": -0.56, "Zn": -0.56, "Te": -0.56, "Ta": -0.98, "Pd": -0.33}, "cells": [{"contact_face": "(110)", "contact_strains_percent": [-0.3, -2.8], "area_angstrom2": 85.5, "formula": "Cd20Pd56Ta16Te43Zn21", "electron_barrier_eV": 0.82, "hole_barrier_eV": 0.65, "interface_energy_J_per_m2": 0.68, "rough_electron_barriers_at_the_semiconductors_upper_and_lower_faces_from_the_field_in_its_middle_eV": [0.46, 1.19], "k_mesh": [4, 2, 1], "largest_force_eV_per_angstrom": 0.059, "relaxation_settled": true, "thickest_mixed_layer_angstrom": 1.5, "contact_atoms": 72, "contact_atoms_over_3.6_angstrom_from_the_semiconductors": 40, "structure_from_the_learned_potential": {"lattice_angstrom": [[4.468, 6.376, 0.0], [-8.936, 6.376, 0.0], [0.494, -4.195, 43.859]], "species": ["Pd", "Pd", "Pd", "Pd", "Pd", "Pd", "Pd", "Pd", "Ta", "Pd", "Pd", "Ta", "Pd", "Pd", "Ta", "Ta", "Pd", "Pd", "Pd", "Pd", "Pd", "Pd", "Pd", "Pd", "Te", "Te", "Te", "Cd", "Te", "Cd", "Zn", "Te", "Te", "Te", "Zn", "Zn", "Te", "Cd", "Cd", "Te", "Cd", "Te", "Zn", "Te", "Zn", "Te", "Zn", "Te", "Te", "Cd", "Te", "Cd", "Te", "Cd", "Zn", "Te", "Zn", "Te", "Zn", "Te", "Te", "Cd", "Te", "Cd", "Te", "Cd", "Zn", "Te", "Zn", "Te", "Zn", "Te", "Te", "Cd", "Te", "Cd", "Te", "Cd", "Zn", "Te", "Zn", "Te", "Zn", "Te", "Te", "Cd", "Te", "Cd", "Te", "Cd", "Zn", "Zn", "Te", "Te", "Te", "Cd", "Zn", "Cd", "Te", "Te", "Cd", "Te", "Te", "Pd", "Te", "Pd", "Zn", "Zn", "Te", "Pd", "Pd", "Zn", "Pd", "Pd", "Pd", "Pd", "Pd", "Pd", "Ta", "Ta", "Pd", "Ta", "Pd", "Ta", "Pd", "Pd", "Pd", "Pd", "Pd", "Pd", "Pd", "Pd", "Ta", "Ta", "Ta", "Ta", "Pd", "Pd", "Pd", "Pd", "Pd", "Pd", "Pd", "Pd", "Pd", "Pd", "Pd", "Pd", "Ta", "Ta", "Ta", "Ta", "Pd", "Pd", "Pd", "Pd"], "cartesian_positions_angstrom": [[-4.696, 12.003, -19.576], [-6.932, 8.815, -19.553], [1.998, 7.228, -19.543], [-0.25, 4.032, -19.537], [-0.239, 8.81, -19.514], [-4.69, 7.22, -19.514], [-2.459, 10.407, -19.511], [-2.47, 5.624, -19.489], [-0.226, 1.646, -18.181], [1.972, 4.835, -18.177], [-6.912, 6.431, -18.149], [-4.688, 9.625, -18.148], [-2.492, 3.239, -18.124], [-2.463, 7.998, -18.109], [-0.24, 6.402, -18.086], [-4.703, 4.826, -18.077], [-4.713, 12.034, -16.867], [-6.879, 8.851, -16.784], [2.003, 7.241, -16.767], [-2.487, 10.388, -16.723], [-0.275, 3.941, -16.724], [-0.238, 8.802, -16.692], [-4.682, 7.248, -16.688], [-2.481, 5.589, -16.617], [-0.017, 1.47, -15.321], [0.045, 6.151, -15.235], [-4.868, 9.985, -15.205], [-2.443, 8.051, -15.131], [-4.96, 5.002, -15.119], [-2.58, 3.143, -14.995], [-6.194, 7.6, -14.597], [-2.348, 1.746, -12.487], [-2.336, 7.899, -12.298], [-6.772, 7.515, -12.12], [0.001, 6.899, -11.771], [-4.466, 6.644, -11.539], [-4.532, 11.482, -10.195], [-2.129, 3.186, -10.112], [-6.542, 9.599, -10.124], [0.073, 4.95, -10.036], [-2.43, 9.74, -9.986], [-4.439, 4.783, -9.792], [-4.492, 6.446, -7.73], [-2.236, 7.862, -7.846], [-8.949, 6.297, -7.875], [-6.735, 7.864, -7.846], [0.025, 6.408, -7.801], [2.262, 7.861, -7.831], [-4.468, 4.912, -5.585], [-2.234, 9.564, -5.585], [-4.468, 11.288, -5.585], [2.234, 3.188, -5.585], [0.0, 4.912, -5.585], [-2.234, 3.188, -5.585], [-4.468, 6.376, -3.351], [-2.234, 7.841, -3.351], [-8.936, 6.376, -3.351], [-6.702, 7.841, -3.351], [0.0, 6.376, -3.351], [2.234, 7.841, -3.351], [-4.468, 4.912, -1.117], [-2.234, 9.564, -1.117], [-4.468, 11.288, -1.117], [2.234, 3.188, -1.117], [0.0, 4.912, -1.117], [-2.234, 3.188, -1.117], [-4.468, 6.376, 1.117], [-2.234, 7.841, 1.117], [-8.936, 6.376, 1.117], [-6.702, 7.841, 1.117], [0.0, 6.376, 1.117], [2.234, 7.841, 1.117], [-4.468, 4.912, 3.351], [-2.234, 9.564, 3.351], [-4.468, 11.288, 3.351], [2.234, 3.188, 3.351], [0.0, 4.912, 3.351], [-2.234, 3.188, 3.351], [-4.468, 6.376, 5.585], [-2.234, 7.841, 5.585], [-8.936, 6.376, 5.585], [-6.702, 7.841, 5.585], [0.0, 6.376, 5.585], [2.234, 7.841, 5.585], [-4.461, 4.93, 7.809], [-2.221, 9.596, 7.765], [-4.486, 11.285, 7.802], [2.254, 3.123, 7.867], [0.023, 4.843, 7.772], [-2.247, 3.179, 7.809], [-8.884, 6.405, 9.971], [-4.488, 6.436, 9.995], [-2.325, 7.931, 10.038], [-2.121, 1.537, 10.146], [-6.706, 7.86, 10.189], [-0.025, 6.314, 10.191], [-2.092, 3.306, 12.01], [-2.255, 9.889, 12.02], [-4.241, 4.83, 12.105], [-4.653, 11.326, 12.23], [-6.776, 9.391, 12.619], [0.011, 4.896, 12.73], [-6.531, 7.071, 14.476], [2.396, 5.311, 14.469], [-1.794, 8.402, 14.508], [-1.769, 3.893, 14.514], [-4.013, 5.365, 14.736], [-4.333, 10.276, 14.826], [-1.988, 1.424, 15.432], [-4.19, 7.809, 15.895], [-1.971, 10.953, 15.913], [0.293, 4.638, 15.898], [-4.122, 3.047, 15.964], [-8.703, 6.214, 15.973], [-6.505, 9.412, 15.99], [-1.914, 6.151, 16.051], [0.088, 2.295, 17.189], [0.418, 6.962, 17.233], [-6.447, 7.0, 17.354], [-1.954, 8.615, 17.368], [-4.222, 5.425, 17.372], [2.554, 5.368, 17.365], [-4.199, 10.188, 17.395], [-2.022, 3.858, 17.414], [0.266, 4.62, 18.703], [-4.204, 7.804, 18.735], [-6.485, 9.378, 18.729], [0.257, 9.377, 18.754], [-8.668, 6.239, 18.745], [-6.436, 4.619, 18.758], [-1.93, 6.233, 18.758], [-1.969, 1.426, 18.78], [-4.215, 10.194, 20.117], [-4.203, 5.421, 20.118], [0.275, 7.004, 20.109], [0.248, 2.235, 20.098], [-6.442, 7.013, 20.146], [-1.973, 8.606, 20.157], [-1.97, 3.829, 20.156], [2.494, 5.406, 20.142], [-6.436, 4.622, 21.532], [-1.965, 6.214, 21.545], [-1.975, 1.429, 21.562], [-6.448, 9.398, 21.526], [-8.677, 6.22, 21.534], [-4.206, 7.804, 21.528], [-4.202, 3.02, 21.548], [0.262, 4.621, 21.542], [2.484, 5.418, 22.978], [-6.45, 7.012, 22.968], [-1.964, 8.603, 22.975], [-1.971, 3.817, 22.99], [0.254, 2.232, 22.93], [-4.21, 10.204, 22.903], [-4.198, 5.412, 22.925], [0.264, 7.009, 22.946]]}, "structure_relaxed_in_r2scan": {"lattice_angstrom": [[4.468, 6.376, 0.0], [-8.936, 6.376, 0.0], [0.495, -4.197, 43.864]], "species": ["Pd", "Pd", "Pd", "Pd", "Pd", "Pd", "Pd", "Pd", "Ta", "Pd", "Pd", "Ta", "Pd", "Pd", "Ta", "Ta", "Pd", "Pd", "Pd", "Pd", "Pd", "Pd", "Pd", "Pd", "Te", "Te", "Te", "Cd", "Te", "Cd", "Zn", "Te", "Te", "Te", "Zn", "Zn", "Te", "Cd", "Cd", "Te", "Cd", "Te", "Zn", "Te", "Zn", "Te", "Zn", "Te", "Te", "Cd", "Te", "Cd", "Te", "Cd", "Zn", "Te", "Zn", "Te", "Zn", "Te", "Te", "Cd", "Te", "Cd", "Te", "Cd", "Zn", "Te", "Zn", "Te", "Zn", "Te", "Te", "Cd", "Te", "Cd", "Te", "Cd", "Zn", "Te", "Zn", "Te", "Zn", "Te", "Te", "Cd", "Te", "Cd", "Te", "Cd", "Zn", "Zn", "Te", "Te", "Te", "Cd", "Zn", "Cd", "Te", "Te", "Cd", "Te", "Te", "Pd", "Te", "Pd", "Zn", "Zn", "Te", "Pd", "Pd", "Zn", "Pd", "Pd", "Pd", "Pd", "Pd", "Pd", "Ta", "Ta", "Pd", "Ta", "Pd", "Ta", "Pd", "Pd", "Pd", "Pd", "Pd", "Pd", "Pd", "Pd", "Ta", "Ta", "Ta", "Ta", "Pd", "Pd", "Pd", "Pd", "Pd", "Pd", "Pd", "Pd", "Pd", "Pd", "Pd", "Pd", "Ta", "Ta", "Ta", "Ta", "Pd", "Pd", "Pd", "Pd"], "cartesian_positions_angstrom": [[-4.699, 12.004, -19.559], [-6.931, 8.819, -19.546], [1.995, 7.229, -19.537], [-0.253, 4.035, -19.531], [-0.242, 8.813, -19.506], [-4.686, 7.222, -19.5], [-2.458, 10.404, -19.504], [-2.469, 5.627, -19.488], [-0.219, 1.648, -18.195], [1.972, 4.835, -18.176], [-6.91, 6.425, -18.156], [-4.688, 9.632, -18.171], [-2.496, 3.246, -18.14], [-2.459, 7.994, -18.116], [-0.236, 6.405, -18.118], [-4.703, 4.837, -18.107], [-4.706, 12.026, -16.854], [-6.883, 8.863, -16.78], [2.018, 7.224, -16.782], [-2.477, 10.405, -16.731], [-0.264, 3.953, -16.74], [-0.232, 8.801, -16.692], [-4.697, 7.264, -16.661], [-2.489, 5.587, -16.637], [-0.052, 1.51, -15.333], [-0.043, 6.224, -15.246], [-4.797, 9.941, -15.206], [-2.446, 8.05, -15.126], [-4.88, 4.971, -15.139], [-2.548, 3.141, -14.979], [-6.212, 7.656, -14.596], [-2.336, 1.731, -12.47], [-2.335, 7.927, -12.276], [-6.782, 7.477, -12.132], [-0.005, 6.887, -11.777], [-4.454, 6.634, -11.553], [-4.544, 11.453, -10.186], [-2.142, 3.18, -10.103], [-6.55, 9.572, -10.145], [0.069, 4.93, -10.045], [-2.42, 9.747, -9.963], [-4.439, 4.785, -9.789], [-4.501, 6.456, -7.732], [-2.234, 7.858, -7.842], [-8.954, 6.283, -7.877], [-6.747, 7.864, -7.85], [0.027, 6.398, -7.811], [2.263, 7.856, -7.829], [-4.468, 4.912, -5.585], [-2.234, 9.564, -5.585], [-4.468, 11.288, -5.585], [2.234, 3.188, -5.585], [0.0, 4.912, -5.585], [-2.234, 3.188, -5.585], [-4.468, 6.376, -3.351], [-2.234, 7.841, -3.351], [-8.936, 6.376, -3.351], [-6.702, 7.841, -3.351], [0.0, 6.376, -3.351], [2.234, 7.841, -3.351], [-4.468, 4.912, -1.117], [-2.234, 9.564, -1.117], [-4.468, 11.288, -1.117], [2.234, 3.188, -1.117], [0.0, 4.912, -1.117], [-2.234, 3.188, -1.117], [-4.468, 6.376, 1.117], [-2.234, 7.841, 1.117], [-8.936, 6.376, 1.117], [-6.702, 7.841, 1.117], [0.0, 6.376, 1.117], [2.234, 7.841, 1.117], [-4.468, 4.912, 3.351], [-2.234, 9.564, 3.351], [-4.468, 11.288, 3.351], [2.234, 3.188, 3.351], [0.0, 4.912, 3.351], [-2.234, 3.188, 3.351], [-4.468, 6.376, 5.585], [-2.234, 7.841, 5.585], [-8.936, 6.376, 5.585], [-6.702, 7.841, 5.585], [0.0, 6.376, 5.585], [2.234, 7.841, 5.585], [-4.46, 4.928, 7.804], [-2.231, 9.606, 7.76], [-4.488, 11.295, 7.798], [2.254, 3.125, 7.867], [0.02, 4.845, 7.767], [-2.248, 3.169, 7.827], [-8.886, 6.407, 9.976], [-4.498, 6.443, 9.982], [-2.326, 7.933, 10.019], [-2.126, 1.551, 10.176], [-6.709, 7.874, 10.19], [-0.028, 6.299, 10.201], [-2.117, 3.314, 12.057], [-2.261, 9.89, 11.998], [-4.262, 4.848, 12.086], [-4.648, 11.316, 12.192], [-6.777, 9.385, 12.646], [0.009, 4.892, 12.722], [-6.496, 7.044, 14.476], [2.424, 5.268, 14.408], [-1.849, 8.464, 14.511], [-1.76, 3.855, 14.54], [-3.983, 5.337, 14.745], [-4.342, 10.26, 14.857], [-2.004, 1.378, 15.431], [-4.187, 7.796, 15.919], [-1.962, 10.947, 15.947], [0.309, 4.64, 15.88], [-4.114, 3.035, 15.98], [-8.692, 6.21, 15.972], [-6.51, 9.41, 15.982], [-1.902, 6.155, 16.024], [0.081, 2.302, 17.177], [0.396, 6.958, 17.258], [-6.437, 7.001, 17.376], [-1.96, 8.6, 17.399], [-4.215, 5.43, 17.4], [2.552, 5.367, 17.354], [-4.201, 10.178, 17.425], [-2.013, 3.88, 17.423], [0.268, 4.619, 18.703], [-4.205, 7.805, 18.743], [-6.496, 9.374, 18.716], [0.261, 9.381, 18.756], [-8.673, 6.242, 18.734], [-6.44, 4.617, 18.764], [-1.926, 6.233, 18.759], [-1.968, 1.434, 18.76], [-4.22, 10.199, 20.133], [-4.199, 5.42, 20.134], [0.27, 7.012, 20.138], [0.254, 2.228, 20.122], [-6.441, 7.01, 20.147], [-1.974, 8.605, 20.161], [-1.971, 3.826, 20.159], [2.499, 5.414, 20.133], [-6.438, 4.621, 21.536], [-1.966, 6.216, 21.553], [-1.976, 1.429, 21.556], [-6.448, 9.4, 21.528], [-8.676, 6.219, 21.54], [-4.21, 7.804, 21.54], [-4.206, 3.021, 21.556], [0.264, 4.624, 21.531], [2.487, 5.413, 22.988], [-6.45, 7.012, 22.982], [-1.963, 8.606, 22.992], [-1.97, 3.822, 23.001], [0.253, 2.235, 22.926], [-4.212, 10.2, 22.906], [-4.196, 5.413, 22.928], [0.266, 7.008, 22.949]]}}, {"contact_face": "(001)", "contact_strains_percent": [-0.0, -6.1], "area_angstrom2": 85.5, "formula": "Cd20Pd69Ta18Te42Zn21", "electron_barrier_eV": 0.59, "hole_barrier_eV": 0.88, "interface_energy_J_per_m2": 0.63, "rough_electron_barriers_at_the_semiconductors_upper_and_lower_faces_from_the_field_in_its_middle_eV": [0.14, 1.05], "k_mesh": [4, 2, 1], "largest_force_eV_per_angstrom": 0.102, "relaxation_settled": true, "thickest_mixed_layer_angstrom": 0.7, "contact_atoms": 87, "contact_atoms_over_3.6_angstrom_from_the_semiconductors": 60, "structure_from_the_learned_potential": {"lattice_angstrom": [[4.468, 6.376, 0.0], [-8.936, 6.376, 0.0], [0.127, 0.062, 45.63]], "species": ["Ta", "Ta", "Ta", "Ta", "Ta", "Ta", "Pd", "Pd", "Pd", "Pd", "Pd", "Pd", "Pd", "Pd", "Pd", "Pd", "Pd", "Pd", "Pd", "Pd", "Pd", "Pd", "Pd", "Pd", "Zn", "Te", "Te", "Te", "Cd", "Cd", "Pd", "Te", "Te", "Zn", "Te", "Zn", "Te", "Te", "Te", "Cd", "Cd", "Cd", "Zn", "Te", "Zn", "Te", "Zn", "Te", "Te", "Cd", "Te", "Cd", "Te", "Cd", "Zn", "Te", "Zn", "Te", "Zn", "Te", "Te", "Cd", "Te", "Cd", "Te", "Cd", "Zn", "Te", "Zn", "Te", "Zn", "Te", "Te", "Cd", "Te", "Cd", "Te", "Cd", "Zn", "Te", "Zn", "Te", "Zn", "Te", "Te", "Cd", "Te", "Cd", "Te", "Cd", "Zn", "Zn", "Zn", "Te", "Te", "Te", "Cd", "Cd", "Te", "Te", "Te", "Cd", "Pd", "Pd", "Te", "Te", "Te", "Zn", "Zn", "Zn", "Pd", "Pd", "Pd", "Pd", "Pd", "Pd", "Pd", "Pd", "Pd", "Pd", "Pd", "Pd", "Pd", "Pd", "Pd", "Pd", "Pd", "Pd", "Ta", "Ta", "Ta", "Ta", "Ta", "Ta", "Pd", "Pd", "Pd", "Pd", "Pd", "Pd", "Pd", "Pd", "Pd", "Pd", "Pd", "Pd", "Pd", "Pd", "Pd", "Pd", "Pd", "Pd", "Ta", "Ta", "Ta", "Ta", "Ta", "Ta", "Pd", "Pd", "Pd", "Pd", "Pd", "Pd", "Pd", "Pd", "Pd", "Pd", "Pd", "Pd"], "cartesian_positions_angstrom": [[-2.463, 10.74, -18.689], [1.255, 3.282, -18.679], [-4.697, 7.547, -18.678], [-1.724, 5.424, -18.67], [0.518, 8.602, -18.661], [3.491, 6.502, -18.658], [-4.325, 4.895, -18.672], [-5.08, 10.235, -18.664], [0.892, 5.932, -18.647], [-7.29, 7.001, -18.63], [-1.368, 2.777, -18.62], [-2.09, 8.076, -18.62], [-3.58, 9.157, -16.709], [-6.171, 8.611, -16.693], [-0.969, 9.689, -16.69], [0.134, 1.703, -16.677], [-0.618, 7.01, -16.666], [-0.247, 4.333, -16.659], [-3.214, 6.499, -16.662], [1.992, 7.542, -16.642], [2.392, 4.893, -16.637], [-3.935, 11.824, -16.648], [-2.835, 3.824, -16.639], [-5.816, 5.964, -16.638], [-7.339, 7.06, -14.884], [0.72, 5.829, -14.675], [-4.873, 10.266, -14.689], [-4.328, 4.918, -14.676], [-2.085, 8.222, -14.676], [-1.327, 2.722, -14.532], [1.469, 3.242, -14.301], [-6.854, 7.723, -12.368], [-2.009, 1.525, -12.133], [-4.524, 6.52, -12.128], [-2.209, 7.824, -12.024], [0.181, 6.732, -11.863], [-4.51, 11.41, -10.2], [-4.506, 4.933, -10.016], [0.084, 4.906, -9.993], [-6.565, 9.57, -10.03], [-2.223, 3.298, -10.011], [-2.383, 9.74, -9.833], [-4.493, 6.408, -7.788], [-2.226, 7.818, -7.793], [-8.972, 6.28, -7.893], [-6.742, 7.818, -7.83], [0.048, 6.399, -7.788], [2.252, 7.871, -7.815], [-4.468, 4.912, -5.585], [-2.234, 9.564, -5.585], [-4.468, 11.288, -5.585], [2.234, 3.188, -5.585], [0.0, 4.912, -5.585], [-2.234, 3.188, -5.585], [-4.468, 6.376, -3.351], [-2.234, 7.841, -3.351], [-8.936, 6.376, -3.351], [-6.702, 7.841, -3.351], [0.0, 6.376, -3.351], [2.234, 7.841, -3.351], [-4.468, 4.912, -1.117], [-2.234, 9.564, -1.117], [-4.468, 11.288, -1.117], [2.234, 3.188, -1.117], [0.0, 4.912, -1.117], [-2.234, 3.188, -1.117], [-4.468, 6.376, 1.117], [-2.234, 7.841, 1.117], [-8.936, 6.376, 1.117], [-6.702, 7.841, 1.117], [0.0, 6.376, 1.117], [2.234, 7.841, 1.117], [-4.468, 4.912, 3.351], [-2.234, 9.564, 3.351], [-4.468, 11.288, 3.351], [2.234, 3.188, 3.351], [0.0, 4.912, 3.351], [-2.234, 3.188, 3.351], [-4.468, 6.376, 5.585], [-2.234, 7.841, 5.585], [-8.936, 6.376, 5.585], [-6.702, 7.841, 5.585], [0.0, 6.376, 5.585], [2.234, 7.841, 5.585], [-4.472, 4.919, 7.832], [-2.222, 9.555, 7.801], [-4.491, 11.23, 7.791], [2.2, 3.141, 7.84], [0.022, 4.944, 7.83], [-2.21, 3.23, 7.757], [0.036, 6.489, 9.983], [-4.49, 6.424, 10.019], [4.437, 6.318, 9.972], [2.292, 7.884, 10.011], [-2.248, 7.855, 10.073], [-6.768, 7.785, 10.1], [-2.112, 3.514, 11.927], [-2.303, 9.684, 12.189], [-4.487, 4.94, 12.269], [0.204, 5.13, 12.265], [-4.682, 11.195, 12.264], [-6.859, 9.308, 12.469], [3.672, 6.431, 14.398], [-1.516, 5.484, 14.398], [-7.0, 7.242, 14.615], [-1.968, 8.148, 14.689], [-1.391, 2.723, 14.717], [1.105, 5.975, 14.857], [-4.145, 5.074, 14.903], [-4.978, 10.334, 14.964], [-0.85, 9.765, 16.656], [-3.449, 9.219, 16.658], [0.291, 1.774, 16.662], [-5.691, 6.041, 16.672], [-2.727, 3.894, 16.68], [-6.041, 8.702, 16.689], [-0.459, 7.096, 16.69], [2.124, 7.594, 16.71], [-0.1, 4.43, 16.711], [-3.076, 6.567, 16.709], [2.495, 4.965, 16.74], [-3.814, 11.873, 16.75], [-4.207, 4.962, 18.632], [-4.927, 10.242, 18.665], [0.995, 6.037, 18.677], [-1.209, 2.816, 18.674], [-7.179, 7.106, 18.684], [-1.964, 8.159, 18.69], [-2.328, 10.806, 18.708], [0.637, 8.689, 18.709], [1.39, 3.376, 18.72], [-4.574, 7.611, 18.719], [-1.592, 5.486, 18.719], [3.617, 6.536, 18.738], [-0.102, 4.427, 20.75], [-6.061, 8.678, 20.759], [-3.086, 6.547, 20.745], [2.125, 7.616, 20.751], [-3.825, 11.859, 20.749], [-0.844, 9.744, 20.752], [-0.481, 7.086, 20.79], [2.504, 4.956, 20.776], [-3.451, 9.205, 20.792], [-2.709, 3.896, 20.767], [0.266, 1.768, 20.792], [-5.689, 6.02, 20.776], [-1.594, 5.487, 22.829], [1.383, 3.363, 22.834], [-4.57, 7.612, 22.831], [0.642, 8.676, 22.832], [3.617, 6.552, 22.83], [-2.337, 10.801, 22.833], [-4.197, 4.955, 22.832], [-1.222, 2.831, 22.837], [-7.179, 7.083, 22.837], [-1.964, 8.145, 22.837], [1.011, 6.02, 22.836], [-4.943, 10.271, 22.838], [-2.712, 3.891, 24.876], [0.266, 1.768, 24.899], [-5.687, 6.016, 24.87], [-0.473, 7.078, 24.89], [2.498, 4.956, 24.872], [-3.456, 9.207, 24.89], [-3.078, 6.552, 24.912], [-0.109, 4.421, 24.919], [-6.063, 8.671, 24.917], [-0.85, 9.73, 24.918], [2.131, 7.613, 24.923], [-3.828, 11.869, 24.913]]}, "structure_relaxed_in_r2scan": {"lattice_angstrom": [[4.468, 6.376, 0.0], [-8.936, 6.376, 0.0], [0.122, 0.061, 45.678]], "species": ["Ta", "Ta", "Ta", "Ta", "Ta", "Ta", "Pd", "Pd", "Pd", "Pd", "Pd", "Pd", "Pd", "Pd", "Pd", "Pd", "Pd", "Pd", "Pd", "Pd", "Pd", "Pd", "Pd", "Pd", "Zn", "Te", "Te", "Te", "Cd", "Cd", "Pd", "Te", "Te", "Zn", "Te", "Zn", "Te", "Te", "Te", "Cd", "Cd", "Cd", "Zn", "Te", "Zn", "Te", "Zn", "Te", "Te", "Cd", "Te", "Cd", "Te", "Cd", "Zn", "Te", "Zn", "Te", "Zn", "Te", "Te", "Cd", "Te", "Cd", "Te", "Cd", "Zn", "Te", "Zn", "Te", "Zn", "Te", "Te", "Cd", "Te", "Cd", "Te", "Cd", "Zn", "Te", "Zn", "Te", "Zn", "Te", "Te", "Cd", "Te", "Cd", "Te", "Cd", "Zn", "Zn", "Zn", "Te", "Te", "Te", "Cd", "Cd", "Te", "Te", "Te", "Cd", "Pd", "Pd", "Te", "Te", "Te", "Zn", "Zn", "Zn", "Pd", "Pd", "Pd", "Pd", "Pd", "Pd", "Pd", "Pd", "Pd", "Pd", "Pd", "Pd", "Pd", "Pd", "Pd", "Pd", "Pd", "Pd", "Ta", "Ta", "Ta", "Ta", "Ta", "Ta", "Pd", "Pd", "Pd", "Pd", "Pd", "Pd", "Pd", "Pd", "Pd", "Pd", "Pd", "Pd", "Pd", "Pd", "Pd", "Pd", "Pd", "Pd", "Ta", "Ta", "Ta", "Ta", "Ta", "Ta", "Pd", "Pd", "Pd", "Pd", "Pd", "Pd", "Pd", "Pd", "Pd", "Pd", "Pd", "Pd"], "cartesian_positions_angstrom": [[-2.458, 10.745, -18.718], [1.254, 3.283, -18.703], [-4.692, 7.564, -18.707], [-1.709, 5.423, -18.698], [0.519, 8.602, -18.689], [3.501, 6.518, -18.677], [-4.318, 4.903, -18.676], [-5.084, 10.246, -18.68], [0.906, 5.934, -18.659], [-7.284, 7.011, -18.636], [-1.371, 2.777, -18.621], [-2.079, 8.075, -18.636], [-3.572, 9.166, -16.729], [-6.168, 8.623, -16.705], [-0.962, 9.699, -16.708], [0.142, 1.71, -16.667], [-0.61, 7.015, -16.672], [-0.243, 4.335, -16.677], [-3.211, 6.494, -16.691], [1.993, 7.542, -16.667], [2.392, 4.891, -16.64], [-3.926, 11.827, -16.667], [-2.84, 3.832, -16.642], [-5.806, 5.968, -16.658], [-7.302, 7.057, -14.884], [0.723, 5.822, -14.711], [-4.86, 10.267, -14.73], [-4.332, 4.937, -14.72], [-2.095, 8.209, -14.702], [-1.333, 2.728, -14.546], [1.461, 3.208, -14.22], [-6.929, 7.652, -12.32], [-2.002, 1.511, -12.131], [-4.564, 6.576, -12.075], [-2.207, 7.808, -12.031], [0.189, 6.726, -11.83], [-4.514, 11.392, -10.187], [-4.508, 4.932, -9.995], [0.086, 4.891, -9.97], [-6.567, 9.553, -10.056], [-2.234, 3.298, -10.03], [-2.376, 9.732, -9.845], [-4.496, 6.418, -7.791], [-2.223, 7.822, -7.789], [-8.977, 6.274, -7.9], [-6.747, 7.822, -7.825], [0.052, 6.405, -7.792], [2.255, 7.878, -7.814], [-4.468, 4.912, -5.585], [-2.234, 9.564, -5.585], [-4.468, 11.288, -5.585], [2.234, 3.188, -5.585], [0.0, 4.912, -5.585], [-2.234, 3.188, -5.585], [-4.468, 6.376, -3.351], [-2.234, 7.841, -3.351], [-8.936, 6.376, -3.351], [-6.702, 7.841, -3.351], [0.0, 6.376, -3.351], [2.234, 7.841, -3.351], [-4.468, 4.912, -1.117], [-2.234, 9.564, -1.117], [-4.468, 11.288, -1.117], [2.234, 3.188, -1.117], [0.0, 4.912, -1.117], [-2.234, 3.188, -1.117], [-4.468, 6.376, 1.117], [-2.234, 7.841, 1.117], [-8.936, 6.376, 1.117], [-6.702, 7.841, 1.117], [0.0, 6.376, 1.117], [2.234, 7.841, 1.117], [-4.468, 4.912, 3.351], [-2.234, 9.564, 3.351], [-4.468, 11.288, 3.351], [2.234, 3.188, 3.351], [0.0, 4.912, 3.351], [-2.234, 3.188, 3.351], [-4.468, 6.376, 5.585], [-2.234, 7.841, 5.585], [-8.936, 6.376, 5.585], [-6.702, 7.841, 5.585], [0.0, 6.376, 5.585], [2.234, 7.841, 5.585], [-4.469, 4.915, 7.827], [-2.225, 9.552, 7.811], [-4.495, 11.225, 7.782], [2.198, 3.131, 7.852], [0.023, 4.933, 7.816], [-2.213, 3.222, 7.77], [0.04, 6.465, 9.98], [-4.482, 6.42, 10.019], [4.429, 6.287, 9.983], [2.294, 7.877, 10.016], [-2.236, 7.848, 10.067], [-6.772, 7.762, 10.093], [-2.12, 3.507, 11.938], [-2.284, 9.676, 12.202], [-4.475, 4.948, 12.27], [0.195, 5.097, 12.24], [-4.687, 11.14, 12.235], [-6.88, 9.273, 12.482], [3.62, 6.401, 14.323], [-1.517, 5.531, 14.349], [-6.965, 7.241, 14.644], [-1.973, 8.203, 14.695], [-1.367, 2.769, 14.762], [1.097, 5.967, 14.85], [-4.151, 5.063, 14.919], [-4.944, 10.356, 14.967], [-0.853, 9.765, 16.658], [-3.439, 9.221, 16.648], [0.296, 1.769, 16.646], [-5.684, 6.054, 16.673], [-2.72, 3.902, 16.684], [-6.032, 8.71, 16.678], [-0.471, 7.1, 16.667], [2.131, 7.594, 16.695], [-0.109, 4.432, 16.701], [-3.062, 6.572, 16.714], [2.499, 4.97, 16.719], [-3.816, 11.887, 16.742], [-4.207, 4.958, 18.626], [-4.918, 10.244, 18.646], [0.989, 6.038, 18.651], [-1.201, 2.812, 18.661], [-7.181, 7.117, 18.677], [-1.96, 8.165, 18.679], [-2.327, 10.815, 18.719], [0.638, 8.682, 18.714], [1.39, 3.386, 18.716], [-4.57, 7.612, 18.734], [-1.595, 5.488, 18.735], [3.613, 6.532, 18.746], [-0.102, 4.427, 20.748], [-6.061, 8.681, 20.759], [-3.087, 6.546, 20.749], [2.124, 7.616, 20.749], [-3.826, 11.862, 20.749], [-0.844, 9.747, 20.755], [-0.482, 7.085, 20.785], [2.504, 4.959, 20.769], [-3.45, 9.207, 20.79], [-2.707, 3.895, 20.764], [0.266, 1.768, 20.791], [-5.69, 6.022, 20.772], [-1.593, 5.486, 22.848], [1.381, 3.364, 22.846], [-4.572, 7.614, 22.847], [0.643, 8.677, 22.846], [3.618, 6.555, 22.848], [-2.337, 10.806, 22.849], [-4.198, 4.958, 22.849], [-1.225, 2.832, 22.85], [-7.179, 7.086, 22.852], [-1.963, 8.146, 22.852], [1.014, 6.02, 22.852], [-4.946, 10.273, 22.852], [-2.711, 3.893, 24.904], [0.267, 1.772, 24.919], [-5.686, 6.021, 24.901], [-0.472, 7.079, 24.915], [2.498, 4.96, 24.892], [-3.457, 9.212, 24.914], [-3.077, 6.556, 24.934], [-0.109, 4.42, 24.939], [-6.064, 8.678, 24.937], [-0.85, 9.733, 24.937], [2.132, 7.615, 24.945], [-3.828, 11.873, 24.937]]}}], "notes_on_the_results": {"notes": ["at electron barriers under 0.16 eV the Fermi level is inside r²SCAN's own conduction band, whose electrons may hold the barrier up", "the search could add or remove atoms at the chemical potentials given, as if from a reservoir, and the interface energy includes what that gained; had the two crystals been their only source, with pure elements left over or the alloy's proportions shifted, the same cells would give 1.08 J/m², or less if those elements reacted in turn"]}, "run_times": ["structure search with the learned potential PET-MAD, 3 runs (146 to 170 atoms): 959 to 1,032 s each on 16 vCPUs (AMD EPYC).", "r²SCAN relaxation in our DFT code (156 atoms): 535 s on 16 vCPUs (AMD EPYC).", "r²SCAN single point in our DFT code (156 atoms): 363 s on 60 vCPUs (AMD EPYC).", "r²SCAN relaxation in our DFT code (170 atoms): 161 s on 60 vCPUs (AMD EPYC).", "r²SCAN single point in our DFT code (170 atoms): 223 s on 60 vCPUs (AMD EPYC)."]}